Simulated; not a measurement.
{"material": "amorphous SiO₂/largely crystalline HfO₂ with an oxide layer of 75% Eu and 25% La", "family": "dipole layers between amorphous silica and largely crystalline hafnia", "design": {"dopant": "Eu", "codopant": "La", "share": 25}, "added_cations_1e14_per_cm2": {"Eu": 5.44, "La": 1.81}, "method": "Learned potentials made this structure. NEP89 quenched the two films, and PET-MAD relaxed them, and then, with every mass set to 25 u, melted the middle of the stack at 5000 K, held it at 3200 K for 4.5 ps, cooled it to 1400 K in 9 ps and then to 100 K, and relaxed it. r²SCAN in VASP at 420 eV (PAW, Γ point, dipole correction) then relaxed it for up to 12 steps, towards 0.12 eV/Å. Atoms tagged 0 stayed where the potentials put them, and those tagged 2 moved as one body. A threshold shift is the vacuum step of a blank, which is the same stack with a layer of HfO₂, less this stack's. The learned potential is poor for open 4f shells, so it melted Y in place of Eu, and only the DFT relaxation tells the two apart. There Eu is trivalent, with its 4f electrons held in the core, so their levels are left out of the gap. Our DFT code has no PAW file of Eu, Gd or Yb with 4f in the core, so VASP calculated these cells. The undoped ones are our DFT code's.", "check_against_measurements": "This method missed its check: for six elements, differences between mean shifts were 0.32 V off, where 0.25 was allowed and predicting no change gives 0.44. That supports a large change's direction, and not its size. The other quantities are unchecked. No measured shift was compared for Eu.", "limits": "There is no silicon channel, gate metal or fixed charge, and the layer was put at the interface by hand. The potentials have no explicit long-range electrostatics. PET-MAD's energies favour large dipoles more than r²SCAN's do, so it probably exaggerates differences between layers. The slab's free faces can set its gap. The melt's height is fixed by an assumed volume for each oxide, which the added thickness mostly repeats.", "note": "This is one small glass. Its step scatters from glass to glass by 0.6 to 1.2 V, depending on the layer, so only the mean of many is a prediction. A state's shares are of its weight inside VASP's PAW spheres, and another division would give other shares.", "zero_of_the_shifts": "The blank only adds HfO₂ to HfO₂, which should shift nothing, yet its vacuum step lies 0.26 ± 0.05 V from that of the stack with no layer, for an unknown cause. So the zero of these shifts is unsure by about that much, and those from the blank were mostly more negative than the measured ones.", "threshold_shift_of_all_cells_V": {"mean": -0.453, "standard_error": 0.068, "cells": 128, "mean_from_the_stack_with_no_layer": -0.188}, "r2SCAN": {"vacuum_step_hafnia_less_silica_eV": -1.535, "slab_gap_eV": 4.15, "highest_filled_state_shares": {"O": 0.9, "Si": 0.0, "Hf": 0.03, "La": 0.01, "Eu": 0.07}, "lowest_empty_state_shares": {"O": 0.15, "Si": 0.0, "Hf": 0.85, "La": 0.0, "Eu": 0.0}, "threshold_shift_V": 0.112, "largest_force_left_eV_per_angstrom": 0.548, "dopants": {"Eu": {"effective_coordination_number": 4.65, "oxygen_bond_angstrom": 2.28, "share_of_its_oxygens_on_Si": 0.52, "share_of_its_oxygens_on_Hf": 0.43}, "La": {"effective_coordination_number": 4.77, "oxygen_bond_angstrom": 2.428, "share_of_its_oxygens_on_Si": 0.73, "share_of_its_oxygens_on_Hf": 0.18}}, "Si_O_Si_bridges": 42, "oxygens_on_one_Si": 12, "O_O_bonds": 0}, "structure_from_the_learned_potentials": {"cell_angstrom": [10.5, 10.5, 29.0], "elements": "O O Si O O O O O O Si Si O Si Si Si O O O Si O O O Si O O O Si Si O O Si O O O Si O Si O O Si O O O O O Si O Si O Si Si O O Si Si Si O O O O O Si O O O O Si Si O O O O Hf Hf O Hf O O Hf O Hf O O Hf Hf O Hf O Hf O O O O O O Hf O O O O O Hf O Hf O O Hf Hf O O Hf O O O O O O O O O Hf O O O O Hf O O Hf Hf Hf O O Hf O Hf Hf O O O O O Hf O O O O La O O O Eu Eu O O O Eu La Eu O Eu Eu O O", "tags": "10000100011111010100010000011110100100011101110110011100100100010010101011121212111122212122221111112211112121212221212212112212111122222222112211111111111111111111", "positions_angstrom": [[5.287, 4.594, 9.981], [2.27, 1.735, 8.21], [4.449, 5.534, 6.012], [8.019, 7.15, 5.02], [8.524, 3.012, 6.244], [0.549, 4.199, 10.271], [5.318, 6.712, 5.272], [0.569, 9.319, 8.46], [6.514, 10.289, 7.51], [2.74, 0.714, 9.495], [4.085, 8.243, 15.283], [5.874, 8.684, 9.572], [0.585, 0.038, 11.981], [0.392, 7.222, 12.131], [6.81, 8.898, 8.327], [0.888, 0.614, 13.448], [5.598, 1.404, 5.647], [8.343, 9.043, 8.967], [6.651, 0.181, 5.912], [6.735, 7.722, 7.218], [9.37, 0.597, 7.663], [4.863, 1.531, 12.866], [8.494, 4.187, 7.357], [1.124, 5.967, 8.135], [9.398, 8.479, 6.711], [2.342, 7.92, 6.989], [1.857, 1.486, 6.622], [9.516, 3.742, 9.976], [4.102, 1.14, 10.297], [3.314, 4.654, 14.729], [8.218, 1.48, 11.488], [7.057, 4.287, 8.057], [6.987, 7.104, 16.436], [2.818, 5.676, 5.918], [5.484, 4.293, 8.402], [4.49, 5.033, 12.353], [4.62, 2.615, 6.145], [8.17, 0.663, 5.475], [8.886, 5.684, 6.941], [5.493, 8.243, 11.086], [4.366, 7.044, 14.126], [4.39, 7.101, 10.836], [1.88, 10.378, 6.39], [4.888, 9.589, 11.773], [9.036, 2.246, 10.357], [1.271, 5.558, 9.732], [4.791, 5.529, 7.608], [4.528, 5.425, 13.965], [6.743, 7.685, 11.941], [1.972, 9.331, 7.624], [1.638, 6.504, 6.669], [9.375, 6.924, 12.714], [0.348, 8.895, 12.064], [4.209, 5.505, 10.829], [9.27, 1.555, 6.34], [6.573, 7.714, 5.598], [8.503, 4.77, 10.643], [0.367, 1.914, 6.063], [4.869, 4.063, 5.412], [6.785, 0.755, 11.112], [4.868, 2.918, 7.746], [9.285, 6.987, 6.058], [3.149, 9.836, 8.616], [7.965, 2.4, 12.768], [9.59, 3.572, 8.385], [6.321, 9.27, 5.125], [5.132, 0.689, 11.528], [9.541, 9.507, 7.967], [1.548, 0.48, 10.693], [3.066, 2.214, 5.825], [2.803, 5.247, 10.119], [0.346, 6.641, 5.667], [4.758, 4.481, 19.828], [8.615, 4.45, 19.825], [10.103, 0.54, 20.251], [3.194, 0.73, 22.443], [6.698, 0.462, 20.256], [8.444, 9.821, 21.964], [5.066, 9.568, 19.877], [6.692, 7.416, 23.978], [9.987, 1.63, 18.409], [1.431, 0.86, 18.408], [10.132, 5.701, 20.367], [6.668, 1.51, 18.306], [10.193, 5.977, 22.454], [3.19, 4.603, 23.928], [8.447, 3.313, 23.551], [6.701, 5.416, 20.26], [4.945, 8.564, 23.548], [6.802, 8.335, 20.132], [1.445, 7.093, 22.162], [4.942, 1.848, 22.157], [4.944, 7.096, 22.16], [3.192, 9.854, 23.911], [8.699, 4.07, 14.609], [8.511, 9.471, 19.839], [10.282, 9.265, 16.422], [10.141, 1.678, 16.422], [5.142, 8.267, 18.311], [10.392, 8.572, 19.736], [10.192, 7.416, 23.977], [3.194, 5.976, 22.454], [3.271, 0.589, 20.264], [1.393, 4.808, 19.768], [10.5, 3.48, 19.098], [1.528, 6.155, 18.311], [6.693, 5.98, 22.451], [3.36, 1.682, 18.424], [10.198, 2.163, 23.971], [4.959, 0.361, 18.265], [8.444, 8.567, 23.549], [8.134, 5.341, 18.152], [8.449, 4.572, 21.971], [1.448, 1.847, 22.152], [1.439, 9.819, 21.964], [8.158, 2.646, 19.067], [6.696, 9.859, 23.92], [3.253, 8.541, 20.098], [4.949, 9.82, 21.965], [10.198, 4.605, 23.928], [1.558, 9.775, 19.803], [3.194, 2.16, 23.978], [5.241, 2.894, 18.692], [6.797, 1.694, 16.261], [4.939, 4.569, 21.972], [4.943, 3.312, 23.553], [8.464, 8.096, 18.227], [6.694, 4.606, 23.922], [3.325, 7.232, 18.494], [6.7, 6.919, 18.516], [0.014, 7.84, 17.711], [3.209, 5.812, 20.323], [8.442, 7.096, 22.16], [10.196, 0.728, 22.444], [6.694, 2.166, 23.974], [1.444, 8.563, 23.549], [6.694, 0.73, 22.446], [3.196, 7.413, 23.98], [10.193, 9.857, 23.919], [8.445, 1.847, 22.158], [1.872, 8.746, 18.018], [2.89, 3.435, 19.374], [1.446, 3.312, 23.55], [1.444, 4.568, 21.969], [0.64, 6.789, 10.581], [5.302, 9.244, 15.491], [10.41, 6.468, 16.174], [7.682, 4.982, 12.663], [8.311, 0.19, 18.147], [5.916, 4.724, 14.436], [3.139, 1.612, 16.414], [8.596, 1.865, 14.856], [1.357, 0.07, 15.667], [9.377, 0.288, 11.744], [8.152, 10.038, 14.401], [4.912, 5.756, 18.369], [8.409, 8.912, 12.604], [4.736, 2.408, 14.91], [8.458, 5.568, 16.054], [3.536, 7.196, 16.466], [1.88, 6.374, 15.128], [7.35, 9.269, 16.238], [2.635, 8.918, 14.941], [1.484, 6.63, 13.102]]}, "structure_after_r2SCAN": {"cell_angstrom": [10.5, 10.5, 29.0], "elements": "O O Si O O O O O O Si Si O Si Si Si O O O Si O O O Si O O O Si Si O O Si O O O Si O Si O O Si O O O O O Si O Si O Si Si O O Si Si Si O O O O O Si O O O O Si Si O O O O Hf Hf O Hf O O Hf O Hf O O Hf Hf O Hf O Hf O O O O O O Hf O O O O O Hf O Hf O O Hf Hf O O Hf O O O O O O O O O Hf O O O O Hf O O Hf Hf Hf O O Hf O Hf Hf O O O O O Hf O O O O La O O O Eu Eu O O O Eu La Eu O Eu Eu O O", "tags": "10000100011111010100010000011110100100011101110110011100100100010010101011121212111122212122221111112211112121212221212212112212111122222222112211111111111111111111", "positions_angstrom": [[5.321, 4.577, 9.976], [2.27, 1.735, 8.21], [4.449, 5.534, 6.012], [8.019, 7.15, 5.02], [8.524, 3.012, 6.244], [0.553, 4.343, 10.301], [5.318, 6.712, 5.272], [0.569, 9.319, 8.46], [6.514, 10.289, 7.51], [2.776, 0.737, 9.45], [4.498, 8.634, 14.768], [5.847, 8.704, 9.542], [0.574, 0.278, 11.868], [0.53, 7.449, 12.085], [6.81, 8.898, 8.327], [0.844, 0.952, 13.301], [5.598, 1.404, 5.647], [8.343, 9.054, 8.978], [6.651, 0.181, 5.912], [6.735, 7.722, 7.218], [9.37, 0.597, 7.663], [4.84, 1.591, 12.723], [8.494, 4.187, 7.357], [1.124, 5.967, 8.135], [9.398, 8.479, 6.711], [2.342, 7.92, 6.989], [1.857, 1.486, 6.622], [9.514, 4.101, 9.886], [4.16, 1.143, 10.198], [3.864, 4.981, 14.758], [8.091, 1.697, 11.523], [7.057, 4.287, 8.057], [7.528, 7.582, 16.065], [2.818, 5.676, 5.918], [5.484, 4.293, 8.402], [4.727, 5.071, 12.316], [4.62, 2.615, 6.145], [8.17, 0.663, 5.475], [8.886, 5.684, 6.941], [5.508, 8.232, 11.053], [4.72, 7.326, 13.729], [4.386, 7.114, 10.788], [1.88, 10.378, 6.39], [4.966, 9.609, 11.74], [8.712, 2.916, 10.682], [1.34, 5.663, 9.748], [4.791, 5.529, 7.608], [4.958, 5.714, 13.832], [6.804, 7.643, 11.81], [1.972, 9.331, 7.624], [1.638, 6.504, 6.669], [9.513, 7.098, 12.667], [0.338, 9.132, 11.951], [4.272, 5.513, 10.824], [9.27, 1.555, 6.34], [6.573, 7.714, 5.598], [8.656, 5.407, 10.182], [0.367, 1.914, 6.063], [4.869, 4.063, 5.412], [6.799, 0.835, 11.0], [4.868, 2.918, 7.746], [9.285, 6.987, 6.058], [3.149, 9.836, 8.616], [7.654, 2.364, 12.932], [9.59, 3.572, 8.385], [6.321, 9.27, 5.125], [5.149, 0.708, 11.438], [9.541, 9.507, 7.967], [1.59, 0.606, 10.622], [3.066, 2.214, 5.825], [2.844, 5.239, 10.155], [0.346, 6.641, 5.667], [5.442, 4.96, 19.408], [9.327, 4.971, 19.372], [10.85, 1.01, 19.872], [3.906, 1.21, 22.006], [7.396, 0.933, 19.868], [9.156, 10.302, 21.527], [5.758, 10.024, 19.471], [7.405, 7.897, 23.541], [10.696, 2.117, 18.096], [2.155, 1.334, 18.022], [10.848, 6.212, 19.914], [7.411, 1.977, 17.994], [10.906, 6.458, 22.017], [3.902, 5.084, 23.491], [9.159, 3.793, 23.114], [7.41, 5.907, 19.837], [5.657, 9.045, 23.112], [7.454, 8.81, 19.74], [2.157, 7.574, 21.725], [5.654, 2.328, 21.721], [5.656, 7.576, 21.723], [3.904, 10.334, 23.474], [9.227, 4.279, 14.09], [9.186, 9.922, 19.454], [10.894, 9.774, 16.157], [10.865, 2.175, 16.143], [5.84, 8.75, 17.875], [11.072, 9.065, 19.35], [10.904, 7.896, 23.54], [3.906, 6.457, 22.018], [3.994, 1.053, 19.844], [2.102, 5.292, 19.324], [11.202, 3.974, 18.72], [2.258, 6.577, 17.809], [7.405, 6.46, 22.014], [4.108, 2.152, 18.051], [10.91, 2.643, 23.534], [5.721, 0.802, 17.859], [9.156, 9.048, 23.112], [8.765, 5.769, 17.676], [9.161, 5.052, 21.534], [2.16, 2.328, 21.715], [2.151, 10.299, 21.527], [8.878, 3.146, 18.711], [7.408, 10.34, 23.484], [3.959, 9.018, 19.67], [5.661, 10.3, 21.528], [10.911, 5.086, 23.492], [2.253, 10.24, 19.384], [3.906, 2.64, 23.541], [5.959, 3.341, 18.355], [7.524, 2.0, 15.965], [5.652, 5.05, 21.535], [5.655, 3.793, 23.116], [9.106, 8.53, 17.9], [7.406, 5.086, 23.486], [4.012, 7.715, 18.075], [7.375, 7.356, 18.112], [0.603, 8.314, 17.356], [3.895, 6.296, 19.899], [9.154, 7.577, 21.723], [10.908, 1.208, 22.008], [7.406, 2.646, 23.537], [2.156, 9.043, 23.112], [7.406, 1.211, 22.009], [3.908, 7.894, 23.543], [10.905, 10.338, 23.482], [9.157, 2.328, 21.721], [2.528, 9.193, 17.625], [3.602, 3.922, 18.942], [2.159, 3.792, 23.113], [2.156, 5.048, 21.532], [0.792, 6.967, 10.544], [5.667, 9.716, 14.839], [10.846, 6.902, 15.926], [7.93, 5.083, 12.289], [9.053, 0.684, 17.851], [6.45, 5.193, 14.212], [3.92, 2.001, 16.082], [9.402, 2.052, 14.481], [2.037, 0.503, 15.47], [9.401, 0.631, 11.529], [8.493, 10.258, 14.107], [5.586, 6.228, 17.962], [8.433, 9.073, 12.337], [5.56, 2.646, 14.551], [8.928, 5.998, 15.46], [4.188, 7.691, 16.083], [2.38, 6.664, 15.028], [7.532, 9.803, 15.978], [3.012, 9.217, 14.501], [1.656, 6.902, 13.03]]}, "run_times": ["melt and quench of 2 cells with the learned potential PET-MAD, 64 runs (164 atoms): 1,841 to 7,386 s each on 4 vCPUs (AMD EPYC, Intel Xeon).", "r²SCAN relaxation in VASP, 128 runs (164 atoms): 1,684 to 7,032 s each on 16 vCPUs (AMD EPYC, Intel Xeon).", "HSE06 single point in VASP, 4 runs (164 atoms): 1,469 to 5,395 s each on 16 vCPUs (AMD EPYC, Intel Xeon)."]}